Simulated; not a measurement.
{"material": "amorphous As₁₃Se₅₆S₃₁", "nominal_atomic_percent": {"As": 13.0, "S": 31.0, "Se": 56.0}, "how_its_cells_were_made": "A learned potential (a NEP) cooled 6 melts of about 100 atoms (starting temperature 1200 K) at 0.7 K/ps, under 0.3 GPa, and another, PET-MAD, annealed them. VASP, in r²SCAN+rVV10 without spin, then relaxed each glass's atoms and volume at 0 K. The melts were cooled under a load, which was chosen to bring six trial glasses near their measured densities. So fast a quench leaves more disorder than a real glass has, and the composition may really crystallise or unmix.", "cell": "Number 4 of 6. One cell's values scatter about the glass's.", "atoms_in_the_cell": {"As": 14, "S": 32, "Se": 58}, "structure": {"method": "A learned potential's quench, last relaxed in r²SCAN+rVV10 by our DFT code.", "cubic_cell_side_angstrom": 14.561, "positions_angstrom": {"As": [[0.25, 2.94, 3.35], [13.68, 11.64, 5.72], [13.84, 12.94, 13.1], [4.17, 12.62, 5.27], [6.87, 10.62, 4.07], [5.31, 7.51, 7.14], [10.59, 10.79, 12.07], [9.42, 5.43, 5.9], [13.84, 10.0, 9.15], [8.08, 9.44, 14.12], [2.38, 5.55, 5.98], [8.84, 1.99, 5.39], [1.6, 11.12, 11.64], [10.51, 14.04, 12.36]], "S": [[9.2, 4.33, 2.63], [10.28, 12.21, 4.42], [0.35, 7.03, 11.31], [4.68, 1.29, 8.62], [11.34, 0.74, 3.58], [3.61, 12.46, 7.48], [4.31, 14.54, 1.78], [12.49, 4.11, 6.86], [7.34, 0.04, 10.75], [11.76, 7.82, 10.71], [8.38, 3.63, 6.88], [11.89, 13.4, 3.66], [4.64, 7.43, 13.57], [3.52, 14.13, 14.55], [7.32, 11.59, 6.95], [14.15, 8.8, 7.23], [7.76, 2.94, 14.36], [5.9, 5.87, 5.67], [14.33, 2.08, 10.05], [2.15, 12.31, 4.2], [8.33, 10.39, 12.09], [10.56, 12.61, 10.64], [11.89, 9.23, 3.98], [1.44, 10.56, 9.44], [3.61, 3.17, 3.34], [13.66, 8.23, 1.09], [13.87, 11.48, 2.01], [2.13, 2.34, 2.2], [11.4, 4.51, 5.17], [8.74, 7.52, 8.69], [6.69, 1.6, 4.88], [0.7, 10.07, 6.07]], "Se": [[8.12, 14.33, 12.78], [10.79, 3.42, 1.47], [9.24, 0.08, 6.97], [7.07, 13.72, 7.24], [9.74, 9.56, 8.51], [10.84, 12.26, 14.02], [11.45, 2.31, 7.71], [1.82, 4.56, 8.16], [10.28, 1.13, 1.59], [0.49, 9.59, 2.04], [13.95, 10.59, 12.56], [10.32, 6.17, 8.03], [5.49, 11.74, 12.94], [10.74, 6.83, 14.08], [10.2, 10.56, 3.01], [0.35, 12.98, 0.79], [2.95, 6.07, 9.56], [3.49, 8.22, 11.82], [13.28, 6.45, 9.9], [10.17, 6.74, 11.8], [4.75, 11.53, 10.7], [5.88, 10.94, 1.93], [7.43, 4.6, 1.14], [7.78, 8.37, 3.87], [7.85, 11.54, 0.78], [10.45, 9.11, 0.07], [12.88, 11.89, 8.03], [0.19, 2.56, 14.19], [5.92, 6.94, 3.75], [3.53, 11.9, 14.23], [2.94, 14.52, 7.89], [3.0, 7.78, 6.64], [12.73, 1.73, 13.29], [7.09, 14.31, 3.68], [4.62, 10.26, 4.9], [4.64, 1.96, 12.34], [3.77, 2.55, 10.1], [12.81, 0.52, 7.19], [0.67, 13.5, 5.3], [6.56, 0.36, 1.53], [1.29, 5.34, 12.3], [5.6, 5.56, 13.04], [0.58, 5.35, 3.07], [7.87, 10.82, 9.0], [12.52, 2.69, 11.16], [5.06, 9.19, 10.38], [0.03, 4.88, 14.33], [8.35, 1.76, 9.77], [1.11, 2.6, 5.59], [13.97, 0.05, 9.3], [0.21, 6.23, 5.2], [12.31, 7.5, 2.8], [3.37, 1.93, 5.14], [7.68, 3.74, 10.85], [9.08, 3.76, 12.73], [5.22, 5.87, 8.99], [1.22, 13.54, 11.74], [3.94, 3.77, 13.51]]}}, "density": {"method": "The volume that VASP's r²SCAN+rVV10 gave after the learned potential's quench.", "known_error": "It was about 4% under the measured density in 32 chalcogenide glasses and films.", "g_per_cm3": 3.58}, "thermal_conductivity": {"method": "Calculated by the harmonic theory of Allen and Feldman, in r²SCAN+rVV10 without spin, by our plane-wave PAW DFT code. That relaxed the cell's atoms again at its volume, to 0.003 eV/Å, and found its force constants by perturbation theory, at 300 eV and Γ. They were interpolated to 4×4×4 wavevectors, with the long-ranged forces of the Born charges. A mode's diffusivity sums its couplings to the others by the heat flux, and we gave that sum's delta function a Gaussian's standard deviation of 0.41 meV, which is four spacings of the lower half of the modes. The modes have Bose–Einstein statistics, and the structure is frozen at every temperature. Anharmonicity, the long free paths of sound waves, any electrons' heat and a film's interfaces are left out.", "known_error": "It usually reads low, and it failed its check on changes. For about 35 chalcogenide glasses and films at room temperature, it gave a median of about 0.75 of the measured value, and 0.6 to 1.15 for eight in ten. Most bulk selenides read about 0.7, as did Ge₂Sb₂Te₅, the best-measured film, while one laboratory's films and two Te-rich glasses mostly read high. It followed the changes among bulk Ge–Ga–Se glasses, but among like tellurides it did worse than assuming none. Other temperatures are unchecked, and many such glasses soften or crystallise below 600 K.", "cautions": ["Some of these results are doubtful; see the notes after them."], "at_300_k_w_per_m_k": 0.131, "along_x_y_and_z_at_300_k_w_per_m_k": [0.119, 0.14, 0.135], "by_temperature_w_per_m_k": {"100 K": 0.122, "150 K": 0.127, "200 K": 0.13, "250 K": 0.131, "300 K": 0.131, "400 K": 0.132, "500 K": 0.132, "600 K": 0.132}, "notes_on_the_results": {"cautions": ["In this cell, some interpolated modes away from Γ are imaginary, and are left out."]}}, "dielectric_response": {"method": "Perturbation theory in r²SCAN+rVV10 by our DFT code, on one shifted k-point, with the ions' part from the harmonic modes at Γ. One soft mode can dominate that part in a cell.", "known_error": "These weren't checked against measurements, and defect levels in a quenched cell's gap can inflate them. In 99 chalcogenide cells the electronic constant was a median 6% above that of a method in VASP, and the static one 9%.", "electronic_dielectric_constant": 6.4, "static_dielectric_constant": 8.13, "mean_born_charges_e": {"As": 1.64, "S": -0.44, "Se": -0.15}}, "run_times": ["r²SCAN+rVV10 relaxation, perturbation theory with a field and Allen–Feldman sums in our DFT code (104 atoms): 1,023 s on 16 vCPUs (AMD EPYC)."]}